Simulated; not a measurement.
{"formula": "Rh2IrPt", "space_group": "R-3m", "property": "relaxed structure and formation energy", "method": {"name": "r²SCAN", "program": "dft", "known_error": "On alloys and other crystals with few anions or none in our tests, it missed measured formation enthalpies by 0.05 eV per atom and volumes by 1.5% on average. Its competing phases and elements may have used any of our builds. Put on one zero, their energies agreed within 0.13 meV per atom in nine of ten, but about one magnetic run in fifty ended in another state."}, "notes": ["A learned potential took the relaxation's first steps, and DFT finished it. No distortion of lower symmetry was looked for, except any that an order of spins or orbitals brings, so the crystal may be unstable against one.", "The values with spin–orbit coupling rest on a further run, with no atom moved. All the others leave it out.", "The hull is built from a list of measured and predicted phases of these elements, in the same method. Most of those were relaxed by a learned potential and then loosely by DFT, which in a few left the potential's cell as it was.", "In our tests the cohesive energies of 22 transition metals missed by 0.4 eV per atom on average, and a compound carries its elements' errors in proportion.", "The states at the Fermi level are averaged over about 0.1 eV.", "The formation energy is relative to fcc Rh, fcc Ir and fcc Pt."], "structure": {"cell": {"a": 2.719, "c": 26.698}, "sites": [["Rh", "6c", 0, 0, 0.2524], ["Ir", "3a", 0, 0, 0], ["Pt", "3b", 0, 0, 0.5]], "relaxed_in": "r²SCAN", "before_relaxation": {"source": "a calculated one from the Alexandria database", "space_group": "R-3m", "cell": {"a": 2.746, "c": 26.881}, "sites": [["Rh", "6c", 0, 0, 0.2527], ["Ir", "3a", 0, 0, 0], ["Pt", "3b", 0, 0, 0.5]]}}, "values": {"formation_energy_eV_per_atom": -0.029, "energy_above_hull_meV_per_atom": 21, "cohesive_energy_eV_per_atom": 5.95, "band_gap_eV": 0.0, "states_at_fermi_level_per_eV_per_atom": 1.23, "unenhanced_sommerfeld_coefficient_mJ_per_K2_per_mol_of_atoms": 2.89, "density_g_per_cm3": 17.29, "volume_Å3_per_atom": 14.24, "magnetic_order": "none", "formation_energy_with_spin_orbit_eV_per_atom": -0.036, "band_gap_with_spin_orbit_eV": 0.0, "states_at_fermi_level_with_spin_orbit_per_eV_per_atom": 1.25, "dimensions_of_bonding": 3, "is_polar": false, "nearest_neighbours_Å": {"Rh–Ir": 2.67, "Pt–Pt": 2.72}, "neighbours": {"Rh": "3 Ir at 2.67 Å, 6 Rh at 2.72 Å and 3 Pt at 2.77 Å [cuboctahedron]", "Ir": "6 Rh at 2.67 Å and 6 Ir at 2.72 Å [cuboctahedron]", "Pt": "6 Pt at 2.72 Å and 6 Rh at 2.77 Å [cuboctahedron]"}, "lowest_mixture_of_other_formulas": [{"formula": "Rh7Ir3Pt2", "space_group": "Pmmm", "share_of_atoms": 0.724, "formation_energy_eV_per_atom": -0.037, "structure_is_from": "our own calculations"}, {"formula": "RhPt3", "space_group": "I4/mmm", "share_of_atoms": 0.172, "formation_energy_eV_per_atom": -0.025, "structure_is_from": "the Materials Project"}, {"formula": "RhIr2", "space_group": "Immm", "share_of_atoms": 0.103, "formation_energy_eV_per_atom": -0.027, "structure_is_from": "Alexandria"}], "energy_above_that_mixture_meV_per_atom": 5}, "notes_on_the_results": {"notes": ["The crystal lies 21 meV per atom above another structure of this formula, one from our own calculations in space group P4/mmm. That structure has a formation energy of −0.050 eV per atom and 14.2 Å³ per atom, and is listed with 4 atoms in its primitive cell. On its own mesh of k-points, that structure's gap is zero in r²SCAN.", "No lower state came from starting with parallel or opposed spins."]}, "run_times": {"relaxation_and_ground_state": ["The learned potential PET-MAD, first guess at the structure, which DFT may not use (4 atoms): 12 s on 4 vCPUs (Intel Xeon).", "r²SCAN single point, 13 runs: from 9 s (4 atoms, 675 k-points, light settings) to 28 s (8 atoms, 361 k-points, spin-polarised, light settings) on 4 vCPUs (Intel Xeon), summing to 3.4 min.", "r²SCAN single point, 4 runs (8 atoms, 392 k-points, spin-polarised, light settings): 9 to 23 s each on 16 vCPUs (Intel Xeon), summing to 67 s.", "r²SCAN relaxation (4 atoms, 784 k-points, 5 steps): 16 s on 4 vCPUs (Intel Xeon).", "r²SCAN relaxation (4 atoms, 3,456 k-points, 4 steps): 24 s on 16 vCPUs (Intel Xeon).", "r²SCAN single point with band energies (4 atoms, 784 k-points, bands at 338 k-points): 16 s on 4 vCPUs (Intel Xeon).", "r²SCAN single point with density of states (4 atoms, 2,646 k-points): 33 s on 4 vCPUs (Intel Xeon).", "r²SCAN+SOC single point with density of states (4 atoms, 2,646 k-points): 34 s on 16 vCPUs (Intel Xeon).", "Together these used 52 vCPU-minutes."]}}